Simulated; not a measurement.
{"formula": "Pd5PtGa2", "space_group": "Pbam", "property": "orbital make-up of the electronic states", "method": {"name": "r²SCAN, with Löwdin's projections of the states", "program": "our DFT code", "known_error": "In our tests on 61 crystals, our DFT code and VASP agreed within 0.05 eV on a centre and 1 point on a share nine times in ten, but another choice of orbitals often changes a share by 10 to 60% of itself, and typically moves a centre by 0.1 eV, or by 0.3 for an early metal's d and 0.7 for a metal's p."}, "notes": ["Our DFT code projects the states on free atoms' orbitals, made orthogonal by Löwdin's method, and our own script averages over energy, so counts and shares are approximate.", "A shell's centre is the mean energy of the middle 80% of its filled states, over all its element's atoms, and its marks are the means around their 10% and 90% points. Its count includes its share of the bonds, so a formally empty shell has one too.", "Energies are from the Fermi level, and states are counted down to −12 eV, or −17 for Ga 4s and Ga 4p. A shell may have gaps between its marks, so its centre is a mean and needn't be a level. Weight in a distant band can pull a mark far out, and the centre too.", "Densities of states are of both spins, and are converged to about 5%, except beside narrow peaks and in dips. Those at the Fermi level are averaged over about 0.1 eV, so beside a steep edge they take in its tail.", "The rest of the states lies in shells that aren't named, such as most elements' outer s, or in no orbital, as between the atoms. Most metals' empty p shells aren't projected on, so their neighbours' counts and shares take in part of that weight.", "These states are calculated without spin–orbit coupling, which would split Pt 5d."], "values": {"filled_shells": {"Pd 4d": {"electrons_per_atom": 9.3, "centre_eV": -2.77, "lower_mark_eV": -4.8, "upper_mark_eV": -0.8}, "Pt 5d": {"electrons_per_atom": 9.0, "centre_eV": -3.04, "lower_mark_eV": -5.1, "upper_mark_eV": -0.8}, "Ga 4s": {"electrons_per_atom": 1.2, "centre_eV": -6.51, "lower_mark_eV": -8.6, "upper_mark_eV": -0.6}, "Ga 4p": {"electrons_per_atom": 2.0, "centre_eV": -4.02, "lower_mark_eV": -6.2, "upper_mark_eV": -1.4}}, "states_at_the_fermi_level_per_eV_per_atom": 0.85, "mean_states_per_eV_per_atom_in_ranges_from_the_fermi_level": {"−1.5 to 0 eV": 1.18, "−0.3 to 0 eV": 1.02, "0 to 0.3 eV": 0.64, "0 to 1.5 eV": 0.24}, "shares_at_the_fermi_level_percent": {"Pd 4d": 64, "Pt 5d": 15, "Ga 4s": 6, "Ga 4p": 4, "the rest": 10}, "states_at_the_fermi_level_per_eV_per_atom_of_its_element": {"Pd 4d": 0.87, "Pt 5d": 1.04, "Ga 4s": 0.22, "Ga 4p": 0.15}}, "structure": {"cell": {"a": 5.504, "b": 11.012, "c": 3.881}, "sites": [["Pd", "2a", 0, 0, 0], ["Pd", "4g", 0.0015, 0.2497, 0], ["Pd", "4h", 0.2485, 0.8736, 0.5], ["Pt", "2c", 0, 0.5, 0], ["Ga", "4h", 0.2488, 0.6237, 0.5]], "relaxed_in": "r²SCAN", "starting_structure": "a calculated one from the Alexandria database"}, "ground_state": {"method": "r²SCAN", "program": "our DFT code", "energy_above_hull_meV_per_atom": 55, "magnetic_order": "none"}, "notes_on_the_results": {"notes": ["Within 1.5 eV of the Fermi level the density of states, per eV and atom and averaged over about 0.1 eV, is highest (2.03) at the lower end of that range. Within 1.5 eV of the Fermi level it is lowest (0.081) at +0.95 eV."]}, "run_times": {"this_property": ["Our DFT code, r²SCAN single point with density of states (16 atoms, 252 k-points, 1,224-point k-mesh for the density of states): 87 s on 16 vCPUs (Intel Xeon)."]}}